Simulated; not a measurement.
{"material": "amorphous Hf₄₅Y₂₈Al₂₇ oxide", "nominal_atomic_percent": {"Al": 9.91, "Hf": 16.51, "O": 63.3, "Y": 10.28}, "how_its_cells_were_made": "The learned potential PET-MAD-S 1.6 cooled 6 melts of about 99 atoms (starting temperature 4300 to 4500 K) at 94 to 99 K/ps, with its pressure corrected to DFT's, to 45% of their starting temperature, and then to 300 K in a few ps. VASP, in r²SCAN+rVV10 without spin, then relaxed each glass's atoms and volume at 0 K. Springs kept the hot anions from pairing. So fast a quench leaves more disorder than a real glass has, and the composition may really crystallise or unmix.", "cell": "Number 6 of 6. One cell's values scatter about the glass's.", "atoms_in_the_cell": {"Al": 10, "Hf": 16, "O": 62, "Y": 10}, "structure": {"method": "A learned potential's quench, last relaxed in r²SCAN+rVV10 by our DFT code.", "cubic_cell_side_angstrom": 10.705, "positions_angstrom": {"Al": [[10.56, 5.81, 9.41], [2.6, 3.9, 7.04], [1.84, 4.19, 0.99], [6.55, 1.26, 8.83], [2.96, 7.62, 4.19], [6.95, 10.12, 7.03], [8.67, 3.97, 2.55], [8.75, 2.12, 10.3], [5.79, 3.85, 4.24], [4.13, 0.09, 9.23]], "Hf": [[4.03, 8.86, 6.73], [8.17, 6.11, 0.53], [0.94, 4.7, 3.9], [0.64, 6.56, 6.52], [8.43, 4.15, 7.95], [5.18, 5.83, 6.8], [0.93, 1.42, 9.57], [1.61, 9.0, 8.81], [0.58, 7.53, 1.53], [9.86, 9.58, 6.71], [0.08, 2.65, 6.77], [4.55, 1.52, 6.49], [6.14, 0.33, 1.39], [8.79, 9.71, 3.32], [3.51, 8.85, 1.37], [1.55, 10.51, 4.77]], "O": [[1.85, 8.25, 0.13], [3.53, 8.27, 8.64], [6.8, 0.21, 3.39], [2.59, 5.6, 7.38], [8.91, 5.09, 9.69], [1.42, 8.72, 6.76], [7.48, 7.77, 10.52], [0.28, 0.78, 6.21], [1.46, 3.69, 5.67], [4.07, 7.14, 5.6], [10.06, 9.0, 1.89], [8.29, 9.6, 8.11], [9.59, 7.6, 6.53], [7.38, 3.51, 3.6], [8.71, 5.75, 2.43], [10.42, 4.96, 7.7], [5.46, 10.12, 5.94], [6.75, 1.29, 7.08], [10.02, 7.08, 10.7], [7.3, 2.96, 9.21], [10.52, 9.42, 4.63], [1.2, 5.65, 2.08], [3.53, 4.62, 0.52], [4.81, 9.94, 0.04], [7.25, 5.43, 7.11], [8.9, 3.06, 6.28], [10.06, 0.89, 0.14], [4.82, 1.75, 9.02], [9.33, 0.92, 3.44], [4.38, 4.06, 3.28], [3.42, 0.0, 7.53], [4.33, 7.3, 0.41], [6.04, 5.43, 4.94], [10.19, 5.56, 5.07], [1.44, 2.55, 0.33], [1.76, 2.66, 8.05], [4.46, 10.35, 2.47], [5.29, 2.12, 1.27], [1.16, 5.05, 10.26], [5.53, 2.2, 4.83], [1.91, 3.31, 2.64], [9.86, 2.39, 8.75], [0.03, 10.18, 8.68], [4.99, 5.58, 8.86], [6.44, 5.12, 0.77], [7.59, 8.14, 4.0], [7.71, 9.76, 1.48], [2.03, 8.32, 2.73], [8.87, 3.11, 1.04], [8.21, 10.23, 5.67], [1.7, 0.57, 3.0], [5.79, 7.76, 7.24], [0.82, 7.12, 8.63], [1.76, 6.46, 4.73], [3.05, 1.31, 5.19], [4.37, 7.65, 2.98], [2.41, 0.03, 9.87], [10.13, 3.51, 3.38], [4.31, 3.57, 6.8], [5.81, 10.15, 8.52], [7.46, 0.78, 10.3], [3.17, 9.29, 4.85]], "Y": [[5.66, 9.17, 4.01], [5.3, 3.64, 10.26], [3.63, 1.94, 3.08], [2.93, 6.18, 9.57], [0.11, 1.8, 2.12], [8.19, 6.35, 5.06], [5.7, 8.02, 9.45], [7.77, 1.64, 4.87], [4.79, 5.72, 2.0], [8.94, 9.53, 10.4]]}}, "density": {"method": "The volume that VASP's r²SCAN+rVV10 gave after the learned potential's quench.", "known_error": "It was 4% from the measured density (root mean square) in 45 oxide glasses and dense films.", "g_per_cm3": 6.78}, "thermal_conductivity": {"method": "Calculated by the harmonic theory of Allen and Feldman, in r²SCAN+rVV10 without spin, by our plane-wave PAW DFT code. That relaxed the cell's atoms again at its volume, to 0.003 eV/Å, and found its force constants by perturbation theory, at 500 eV and Γ. They were interpolated to 4×4×4 wavevectors, with the long-ranged forces of the Born charges. A mode's diffusivity sums its couplings to the others by the heat flux, and we gave that sum's delta function a Gaussian's standard deviation of 1.2 meV, which is four spacings of the lower half of the modes. The modes have Bose–Einstein statistics, and the structure is frozen at every temperature. Anharmonicity, the long free paths of sound waves, any electrons' heat and a film's interfaces are left out.", "known_error": "It usually reads low, and it failed its check on films. For about 55 bulk oxide glasses at room temperature, it gave a median 0.8 of the measured value, and 0.65 to 1.1 for eight in ten. About a quarter of those were measured as diffusivities, which we multiplied by our own heat capacities. For 19 oxide and nitride films the median was 0.8 too, but that range was 0.5 to 1.6, and it predicted the changes between one laboratory's films no better than assuming none. In–Zn and In–Ga–Zn oxides read 0.45 to 0.75, and no oxide of Hf or Zr could be checked. Other temperatures are nearly unchecked, and the cold values can be much lower still, as Si₃N₄'s was at 100 K.", "at_300_k_w_per_m_k": 0.854, "along_x_y_and_z_at_300_k_w_per_m_k": [0.859, 0.812, 0.892], "by_temperature_w_per_m_k": {"100 K": 0.404, "150 K": 0.57, "200 K": 0.696, "250 K": 0.788, "300 K": 0.854, "400 K": 0.937, "500 K": 0.984, "600 K": 1.01}}, "dielectric_response": {"method": "Perturbation theory in r²SCAN+rVV10 by our DFT code, on a shifted 2×2×2 mesh, with the ions' part from the harmonic modes at Γ. One soft mode can dominate that part in a cell.", "known_error": "These weren't themselves checked against measurements. In 356 oxide cells both constants were a median 2% above those of a method in VASP, whose static constant erred by about 25% against measured oxides. That one was 1.6 to 1.8 times too high for five of nine films with much La or Zr, and only 0.4 to 0.6 of the four highest measured constants, those of Nb₂O₅, SrTa₂O₆, LaLuO₃ and a bismuth borate.", "electronic_dielectric_constant": 3.82, "static_dielectric_constant": 16.5, "mean_born_charges_e": {"Al": 2.87, "Hf": 4.73, "O": -2.3, "Y": 3.83}}, "run_times": ["r²SCAN+rVV10 relaxation, perturbation theory with a field and Allen–Feldman sums in our DFT code (98 atoms): 708 s on 16 vCPUs (AMD EPYC)."]}